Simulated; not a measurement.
{"formula": "Sm3CuSiS7", "space_group": "P6_3", "property": "band gap", "method": {"name": "HSE06, without phonons or spin–orbit coupling", "program": "our DFT code", "known_error": "In our tests on 80 compounds of Cu or Ag, HSE06 missed the measured gap by 0.35 eV on average, and was usually too narrow."}, "notes": ["HSE06's band edges were sought on its k-mesh, at points where the ground state's bands lie at or near their edges, and where its own levels pointed to a narrower gap. So a place that symmetry doesn't fix is usually taken from those bands, and is only rough.", "Real 4f levels can lie within the gap, and absorb light below it.", "Coordinates of k are in the reciprocal axes of the conventional cell.", "The remaining notes are on the crystal's structure and ground state.", "Sm is calculated as trivalent, with its 4f electrons held in the core, so their moment and levels are left out. Its PAW file is pslibrary's, regenerated with an added f projector that was set by agreement with VASP.", "Sm's empty 4f level may really lie below the conduction band, and narrow the gap."], "structure": {"cell": {"a": 10.063, "c": 5.738}, "sites": [["Sm", "6c", 0.1257, 0.357, 0], ["Cu", "2a", 0, 0, 0.47], ["Si", "2b", "1/3", "2/3", 0.5881], ["S", "2b", "1/3", "2/3", 0.2222], ["S", "6c", 0.0892, 0.253, 0.4813], ["S", "6c", 0.1106, 0.5866, 0.7327]], "relaxed_in": "r²SCAN", "starting_structure": "a calculated one from the Materials Project"}, "values": {"band_gap_eV": 2.58, "gap_type": "indirect", "valence_top_at": "near k = (0, 0, 0.25)", "conduction_bottom_at": "K", "least_direct_gap_eV": 2.78, "least_direct_gap_at": "near k = (0.33, 0.25, 0)"}, "ground_state": {"method": "r²SCAN", "program": "our DFT code", "energy_above_hull_meV_per_atom": 0, "band_gap_eV": 1.91, "magnetic_order_without_4f_moments": "none"}, "run_times": {"this_property": ["Our DFT code, HSE06 single point with band energies (24 atoms, 36 k-points, bands at 4 k-points): 7.8 min on 16 vCPUs (AMD EPYC)."]}}